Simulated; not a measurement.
{"formula": "RbKCuAs", "space_group": "P2_1/m", "property": "relaxed structure and formation energy", "method": {"name": "r²SCAN+rVV10", "program": "dft"}, "notes": ["The hull is built from a list of measured and predicted phases of these elements, in the same method. Most of those were relaxed by a learned potential and then loosely by DFT, which in a few left the potential's cell as it was.", "In our tests the cohesive energies of 22 transition metals missed by 0.4 eV per atom on average, and a compound carries its elements' errors in proportion.", "The formation energy is relative to bcc Rb, bcc K, fcc Cu and grey As.", "Our list of phases has no other structure of this formula, so none was compared.", "The gap in r²SCAN+rVV10 is typically 20 to 30% too narrow, by our tests."], "structure": {"cell": {"a": 6.058, "b": 5.874, "c": 6.719, "beta": 107.31}, "sites": [["Rb", "2e", 0.4505, 0.25, 0.8239], ["K", "2e", 0.8007, 0.25, 0.5027], ["Cu", "2a", 0, 0, 0], ["As", "2e", 0.2127, 0.25, 0.2516]], "relaxed_in": "r²SCAN+rVV10", "before_relaxation": {"source": "a calculated one from the Open Quantum Materials Database", "space_group": "P2_1/m", "cell": {"a": 6.361, "b": 6.057, "c": 6.512, "beta": 107.25}, "sites": [["Rb", "2e", 0.4772, 0.25, 0.8202], ["K", "2e", 0.8219, 0.25, 0.4913], ["Cu", "2a", 0, 0, 0], ["As", "2e", 0.2255, 0.25, 0.2445]]}}, "values": {"formation_energy_eV_per_atom": -0.431, "energy_above_hull_meV_per_atom": 0, "cohesive_energy_eV_per_atom": 2.67, "band_gap_eV": 1.29, "gap_is_direct": true, "least_direct_gap_eV": 1.29, "density_g_per_cm3": 3.83, "volume_Å3_per_atom": 28.53, "magnetic_order": "none", "dimensions_of_bonding": 3, "is_polar": false, "nearest_neighbours_Å": {"Cu–As": 2.32, "K–As": 3.38, "Rb–K": 3.45}, "neighbours": {"Rb": "4 K (1 at 3.45, 2 at 3.71 and 1 at 3.89 Å), 4 Cu (2 at 3.51 and 2 at 3.60 Å), 4 As (1 at 3.58, 1 at 3.68 and 2 at 3.70 Å) and 2 Rb at 3.71 Å", "K": "4 As (2 at 3.38, 1 at 3.40 and 1 at 3.46 Å), 4 Rb (1 at 3.45, 2 at 3.71 and 1 at 3.89 Å), 2 Cu at 3.52 Å and 2 K at 3.81 Å", "Cu": "2 As at 2.32 Å (180° apart), 2 Cu at 2.94 Å, 4 Rb (2 at 3.51 and 2 at 3.60 Å) and 2 K at 3.52 Å", "As": "2 Cu at 2.32 Å (79° apart), 4 K (2 at 3.38, 1 at 3.40 and 1 at 3.46 Å) and 4 Rb (1 at 3.58, 1 at 3.68 and 2 at 3.70 Å)"}, "lowest_mixture_of_other_formulas": [{"formula": "K2CuAs", "space_group": "Cmcm", "share_of_atoms": 0.5, "formation_energy_eV_per_atom": -0.445, "structure_is_from": "the Materials Project"}, {"formula": "Rb2CuAs", "space_group": "Cmcm", "share_of_atoms": 0.5, "formation_energy_eV_per_atom": -0.414, "structure_is_by_analogy": true}], "energy_above_that_mixture_meV_per_atom": -1}, "notes_on_the_results": {"notes": ["DFT reaches this structure both by itself and after a learned potential has taken the relaxation's first steps. No distortion of lower symmetry was looked for, except any that an order of spins or orbitals brings, so the crystal may be unstable against one.", "The relaxed crystal is itself among the listed phases, one from OQMD.", "No moments survive from a start with parallel spins.", "The band gap is direct, at Γ."], "on_the_method": {"known_error": "On compounds with a large volume per atom in our tests, it missed measured formation enthalpies by 0.06 eV per atom and volumes by 1.7% on average. Its competing phases and elements may have used any of our builds. Put on one zero, their energies agreed within 0.13 meV per atom in nine of ten, but about one magnetic run in fifty ended in another state."}}, "run_times": {"relaxation_and_ground_state": ["The learned potential PET-MAD, first guess at the structure, which DFT may not use (8 atoms): 11 s on 4 vCPUs (Intel Xeon).", "r²SCAN+rVV10 single point, 3 runs (8 atoms): from 17 s (36 k-points, spin-polarised) to 35 s (180 k-points) on 4 vCPUs (Intel Xeon), summing to 71 s.", "r²SCAN+rVV10 relaxation, 2 runs (8 atoms): 17 s (24 k-points, 5 steps) and 24 s (40 k-points, 6 steps) on 4 vCPUs (Intel Xeon).", "r²SCAN+rVV10 single point with band energies (8 atoms, 40 k-points, bands at 113 k-points): 14 s on 16 vCPUs (Intel Xeon).", "r²SCAN+rVV10 single point with band energies (8 atoms, 40 k-points, bands at 32 k-points): 16 s on 4 vCPUs (Intel Xeon).", "Together these used 13 vCPU-minutes."]}}